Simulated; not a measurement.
{"formula": "CoCr2O4", "space_group": "Fd-3m", "property": "the electronic and static permittivities, Born charges and optical vibrations at Γ", "method": {"name": "the dielectric response, starting from the crystal as relaxed in revPBE", "program": "our DFT code", "run_in": "revPBE", "as_run": ["Our DFT code calculated the response to a field and the vibrations at Γ by perturbation theory in revPBE, for the relaxed crystal, in its magnetic order."], "by_quantity": ["birefringence: revPBE, of the electrons alone, at long wavelengths; in size", "refractive index: revPBE, of the electrons alone, at long wavelengths"], "in_general": "Perturbation theory gives the electronic permittivity and, except in most magnets, the Born charges. Where it can't take the ground state's functional, another stands in. Harmonic vibrations give the ions' part. Against measurements, r²SCAN's electronic permittivity was typically 5% off (HSE06's 2%), at worst 31% high or 66% low, and the top frequency 3%. Across 120 crystals, r²SCAN's static permittivity was typically 4% off below 20, and 21% above. Our DFT code gives the electrons' response and force constants. A repeat uses VASP. Our own scripts take slopes where runs give only forces or Berry phases, impose symmetry and sum rules, find the modes, and apply Gonze and Lee's formulas.", "caveats": ["In our tests r²SCAN's ε∞ was 7% above measurement in GaAs, but 29% in Cu₂O, whose band edge has d states."]}, "notes": ["Our DFT code calculated the response to a field and the vibrations at Γ by perturbation theory in revPBE, for the relaxed crystal, in its magnetic order."], "caution": "Some of these results are doubtful; see the notes after them.", "values": {"electronic_permittivity": 10.67, "static_permittivity": 18.0, "refractive_index": 3.267, "birefringence": 0, "lowest_optical_vibration_at_Γ_in_cm⁻¹": 175, "highest_vibration_at_Γ_without_the_longitudinal_shift_in_cm⁻¹": 600, "highest_vibration_at_Γ_with_the_longitudinal_shift_in_cm⁻¹": 600}, "structure": {"origin_choice": 2, "cell": {"a": 8.42}, "sites": [["Co", "8a", 0.125, 0.125, 0.125], ["Cr", "16d", 0.5, 0.5, 0.5], ["O", "32e", 0.2617, 0.2617, 0.2617]], "relaxed_in": "revPBE", "starting_structure": "a measured one from the Crystallography Open Database"}, "notes_on_the_results": {"notes": ["Electronic permittivity ε∞, with the ions held: 10.67. Well below the gap and above the vibrations, the mean gives a refractive index of 3.267. In revPBE, whose gaps are usually too narrow, the least direct gap is only 0.87 eV, so the index and the figures that follow from it may be too large. In our tests r²SCAN's ε∞ was 7% above measurement in GaAs, but 29% in Cu₂O, whose band edge has d states.", "Born charges in e, as means over directions: Co +2.46, Cr +3.29 (principal values +2.78, +2.78 and +4.31), O −2.26.", "Static permittivity, with the ions free and the cell held: 18.0. Of the 7.28 that the ions add to the mean, 5.22 comes from the vibration at 421 cm⁻¹ (kinetic energy 67% O and 33% Cr), 0.88 from that at 192 cm⁻¹ (62% Co, 27% Cr and 11% O) and 0.59 from that at 525 cm⁻¹ (80% O and 19% Cr). The polar vibrations' mean frequency, weighted by what each adds and taken over inverse squares, is 348 cm⁻¹.", "Optical vibrations at Γ, without the longitudinal shift, in cm⁻¹: 175 (×3), 184 (×3), 192* (×3), 288 (×2), 359* (×3), 389 (×3), 399 (×3), 417 (×2), 421* (×3), 450 (×2), 453 (×3), 465, 525* (×3), 532 (×3), 576, 600. Those marked * are infrared-active. The lowest one's kinetic energy is 95% Co, and the highest one's 100% O. With the field that a long polar wave brings, the polar vibrations reach 566 cm⁻¹ at most, so the highest frequency is still the 600 of one that isn't polar."], "on_the_method": {"caveats": ["In revPBE, whose gaps are usually too narrow, the least direct gap is only 0.87 eV, so the index and the figures that follow from it may be too large."]}}, "run_times": {"this_calculation": ["Our DFT code, revPBE DFPT Γ-point phonons, permittivity and Born charges with their ground state (14 atoms, 6×6×6 k-mesh, 6×6×6 k-mesh for the field's response in a reduced basis, spin-polarised): 1.8 min on 16 vCPUs (AMD EPYC)."]}}